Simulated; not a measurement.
{"property": "migration barrier of a dopant or an impurity", "host": "HfO2", "host_structure": "monoclinic", "guest": "Ni", "defect": "interstitial Ni", "charge": 0, "unpaired_electrons": 0, "choice_of_charge": "A rough first look in r²SCAN tried the charges +2, +1 and 0. This one was taken as the lowest of those over part of the gap. It needn't be the stable one at a given Fermi level.", "definition": "The highest point of the lowest path that was found on which the guest can travel without end in at least one direction, counted from the defect's lowest form (a form is a relaxed local minimum), at a fixed charge and spin. As for diffusion in equilibrium, the path needn't pass through that form, though a guest that starts there has to get out of it first. The guest may take a host atom's site while that atom stays beside it (within 3.3 Å for the lowest form, unless the path has a lower one, and about 4.7 Å on the way, or 0.3 Å more in the larger cell). It leaves out the energy to form the defect, and any trapping at others.", "method": "Plane-wave PAW DFT in our DFT code, on the host's r²SCAN lattice, with the supercell fixed and all atoms free. Forms were relaxed from many starts and joined by climbing-image elastic bands, in r²SCAN at 420 eV, in 96 sites with one mean-value k-point. The search then went on from its low forms and hops in 240 sites with the Γ point. In all it took 83 relaxations and 29 bands in r²SCAN. r²SCAN's barrier is from single points on the deciding structures, at 520 eV with one mean-value k-point. HSE06's adds to each of those the change from r²SCAN to HSE06 in the 96-site cell, where both relaxed the forms and the bands. HSE06 had no search of its own. The barrier has no spin polarisation. Single points at 420 eV, with the searches' k-points, then tested the lowest form and the highest saddle against r²SCAN's triplet and, if that lay under 2.5 eV above, against a start with opposite spins. Warnings about magnetism can come from those. There is no zero-point, thermal, spin–orbit or added dispersion term.", "known_errors": "Against measured barriers of interstitials, r²SCAN missed 13 in covalent semiconductors, mostly silicon, by 0.11 eV on average (at worst 0.75 too low); 5 of H, Li and He in TiO₂, SnO₂ and In₂O₃ by 0.42 eV on average (at worst 1.15 too low); and 10 loosely measured ones, most in nitrides, by 0.43 eV on average (at worst 1.15 too low). HSE06 did about as well. None was of a halogen or in HfO₂, ZrO₂ or Al₂O₃, and a measured barrier can include trapping or be along a harder direction. The search can miss a lower form or path. A second one, with other random starts and twice the effort, moved 3 of 97 barriers by over 0.1 eV. VASP, on the same structures, came within 0.02 eV of 18 r²SCAN barriers of closed-shell defects in hosts with a gap, on average, and 0.11 at worst.", "migration_barrier_eV": {"r2SCAN": 1.83, "HSE06": 1.85}, "r2SCAN_barrier_is_for_travel": "within the (1 0 0) plane", "directions": {"about": "These are r²SCAN's as relaxed, and those by extent count from form A. Directions and planes are in the conventional cell, and stand for their equivalents, which together may span more dimensions than one path does. All but the lowest had a lighter search, and so are upper bounds.", "r2SCAN_barriers_by_extent_of_travel_eV": {"within the (1 0 0) plane": 1.83, "in all three dimensions": 3.07}}, "path": {"about": "Structures and energies here are r²SCAN's as relaxed, before the final single points, and energies count from form A. A letter stands for all of a form's copies by symmetry, and a hop may be taken either way. Up to five of the lowest forms are listed, with those on the path. Other atoms than those named may lie well off their sites.", "forms": {"A": {"r2SCAN_energy_eV": 0.0, "is": "Ni between the sites. Nearest to the guest are 3 O at 1.87 to 2.03 Å and 1 O at 2.31 Å."}, "B": {"r2SCAN_energy_eV": 2.14, "is": "Ni between the sites. Nearest to the guest are 2 O at 1.80 to 1.81 Å."}}, "hops": [{"hop": 1, "between": ["A", "A"], "largest_moves": "Ni by 3.3 Å", "r2SCAN_energies_along_it_eV": [0.0, 0.28, 0.59, 1.55, 1.83, 1.39, 0.86, 0.24, 0.0], "is_the_highest": true}], "a_sequence_of_hops_that_repeats": [1], "at_the_highest_saddle": "Nearest to the guest are 4 O at 1.83 to 2.13 Å."}, "r2SCAN_as_relaxed_by_sites_in_the_supercell_eV": {"96": 1.87, "240": 1.83, "96, for the larger cell's form and saddle": 1.86}, "structures": {"about": "The cells are the host's r²SCAN ones. The atoms are those within 4.5 Å of the guest, in Å from it, as r²SCAN relaxed them. The saddle needn't lie beside the lowest form.", "space_group": "P2_1/c (14)", "conventional_cell_ang": [[5.114, 0.0, 0.0], [0.0, 5.182, 0.0], [-0.871, 0.0, 5.223]], "supercell_ang": [[-3.373, 10.363, -10.446], [3.373, 10.363, 10.446], [14.471, 0.0, 5.223]], "lowest_form": ["Ni 0.00 0.00 0.00", "O -0.86 1.30 1.02", "O 1.45 -0.89 -0.89", "O -1.38 -1.48 0.08", "O 1.07 -1.07 1.75", "Hf 0.86 0.60 -2.37", "Hf 0.43 -2.57 0.32", "Hf -2.57 0.13 0.74", "Hf 2.61 0.16 0.73", "Hf 0.47 2.70 0.22", "O -0.87 -0.52 -2.61", "O 2.13 1.67 -0.75", "O -0.25 2.20 -1.73", "Hf -0.02 0.57 2.93", "O 1.54 1.67 1.94", "O -1.75 -0.50 2.62", "Hf -2.05 -2.04 -1.90", "O -0.32 -3.11 -1.61", "O -3.13 1.60 -0.70", "O -3.62 -0.91 -0.92", "O -1.29 3.80 -0.01", "O 3.78 -1.38 0.01", "Hf 3.07 -2.02 -1.89", "O 1.94 -0.99 -3.52", "O 2.00 -3.59 -0.69", "Hf -2.04 3.17 -1.90", "O -0.75 -4.04 1.00", "O 3.37 -0.51 2.62", "O 1.56 -3.55 1.93", "O -1.20 2.07 3.62", "O -3.58 1.67 1.92", "O 0.12 1.20 -4.27", "O 0.62 -0.90 4.33", "O 2.45 1.70 -3.35", "Hf 2.21 -2.04 3.34"], "highest_saddle": ["Ni 0.00 0.00 0.00", "O -1.76 0.37 -0.34", "O 1.10 0.70 1.32", "O 1.44 -0.38 -1.39", "O 0.46 -2.07 0.24", "Hf -0.85 1.83 1.11", "Hf -0.35 -1.51 -1.77", "Hf 2.23 -0.97 0.59", "O -1.92 0.15 2.28", "O -1.03 0.09 -3.00", "O -1.91 -2.44 -0.66", "Hf -3.07 -0.90 0.60", "O 0.35 3.28 0.35", "O 0.80 2.31 -2.28", "Hf 2.53 1.24 -2.03", "O -1.96 2.82 -0.61", "Hf -2.62 1.27 -2.03", "Hf -0.80 -3.49 1.01", "O 3.70 0.20 -0.39", "O -0.07 2.35 2.98", "Hf 1.68 1.25 3.22", "O 0.83 -2.96 -2.37", "O -2.37 -2.38 1.98", "O 0.49 -0.26 3.90", "O 3.31 0.11 2.25", "O -0.05 -2.83 2.90", "Hf -1.25 -1.33 3.63", "O -3.83 -0.27 -1.35", "O 3.21 -2.50 -0.62", "Hf -0.37 3.84 -1.58", "O 2.76 -2.41 2.01", "O 3.17 2.71 -0.60", "O -2.46 2.84 2.05", "O 1.79 0.61 -3.93", "O -1.52 -2.45 -3.30", "O 2.76 2.81 2.02", "O -4.24 0.58 1.34"]}, "warnings_in_any_run_including_those_set_aside": {"cutoff_below_recommended": "The cutoff of 420 eV is below the recommended 500 eV.", "changed_orbitals": "An atom's p, d or f electrons moved to other orbitals or atoms between two SCF runs.", "neb_electronic_states": "The barrier may be based on energies from two different electronic states.", "lost_moment": "An atom or the cell lost its initial magnetic moment."}, "run_times": ["a first look at one charge, with several r²SCAN relaxations side by side, in our DFT code (97 atoms): 624 s on 16 vCPUs (AMD EPYC).", "a stretch of the search, which is many r²SCAN relaxations and elastic bands, in our DFT code, 3 runs (97 to 241 atoms): 2,891 to 6,806 s each on 16 vCPUs (AMD EPYC, Intel Xeon).", "r²SCAN single point, in our DFT code, 2 runs (97 atoms): 29 to 36 s each on 16 vCPUs (AMD EPYC).", "r²SCAN single point, at the higher cutoff and on the finer mesh, in our DFT code, 2 runs (241 atoms): 110 to 133 s each on 16 vCPUs (AMD EPYC).", "relaxations in r²SCAN and then in HSE06, in our DFT code (97 atoms): 180 s on 16 vCPUs (AMD EPYC).", "elastic bands in r²SCAN and then in HSE06, with their ends' relaxations, in our DFT code (97 atoms): 933 s on 16 vCPUs (AMD EPYC).", "HSE06 single point, in our DFT code (97 atoms): 113 s on 16 vCPUs (AMD EPYC).", "r²SCAN single points that test a closed shell against spin-polarised states, in our DFT code (241 atoms): 508 s on 16 vCPUs (AMD EPYC).", "r²SCAN and HSE06 single points that test a closed shell against spin-polarised states, in our DFT code, 2 runs (97 atoms): 467 to 533 s each on 16 vCPUs (AMD EPYC)."]}